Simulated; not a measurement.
{"formula": "LaNpBr6", "space_group": "P-6", "property": "magnetic ground state among collinear orders", "method": {"name": "r²SCAN+rVV10", "program": "dft", "known_error": "On compounds of Ce, Yb and the actinides in our tests, it told rightly whether a magnet has a net moment or is an antiferromagnet in 29 of 41, and gave moments to 30 of 43 that have no magnetic order."}, "notes": ["The moments are spins alone, and a site's is that within a sphere whose radius is about 0.4 of its atom's shortest bond.", "The values with spin–orbit coupling rest on a further run, with no atom moved and the spins started along c. All the others leave it out. A small change in an actinide's spin doesn't show that the coupling matters little.", "A partly filled 5f shell has several states in r²SCAN, and a calculation can end in one that is up to 0.1 eV per atom above the lowest, with another gap and another ranking of the magnetic orders.", "The moments on neptunium are the spins alone, without the orbital moment, which opposes the spin and is usually as large or larger. The real moments on neptunium, and their order, may be quite different, or they may vanish.", "r²SCAN puts the filled 5f levels of neptunium too high and the empty ones too low, so the real gap may be much wider than r²SCAN's, as it was by 1.5 to 2 eV in our tests of three dioxides.", "With spin–orbit coupling a gap in r²SCAN+rVV10 is usually too narrow, so it needn't be nearer the real one than the gap without."], "caution": "Some of these results are doubtful; see the notes after them.", "values": {"magnetic_order": "antiferromagnetic", "kind_of_order_is_decided_in_this_method": true, "net_moment_μB_per_formula_unit": 0.0, "site_moments_μB": {"Np": [3.83, -3.83]}, "with_spin_orbit": {"sizes_of_spin_moments_μB": {"Np": 3.7}}, "without_it_on_the_same_k_points": {"sizes_of_spin_moments_μB": {"Np": 3.83}}, "list_of_orders": [{"order": "the ground state's order (spins opposed in all of the Np–Np pairs at 4.48 Å and 2/3 at 7.91 Å)", "energy_meV_per_magnetic_atom": -0.8}, {"order": "spins opposed in all of the Np–Np pairs at 4.48 Å and none at 7.91 Å", "energy_meV_per_magnetic_atom": -0.5}, {"order": "spins opposed in none of the Np–Np pairs at 4.48 Å and 2/3 at 7.91 Å", "energy_meV_per_magnetic_atom": -0.1}, {"order": "parallel spins", "energy_meV_per_magnetic_atom": 0}]}, "structure": {"cell": {"a": 7.907, "c": 4.48}, "sites": [["La", "1a", 0, 0, 0], ["Np", "1d", "1/3", "2/3", 0.5], ["Br", "3j", 0.0538, 0.4224, 0], ["Br", "3k", 0.2847, 0.2509, 0.5]], "relaxed_in": "r²SCAN+rVV10", "starting_structure": "a calculated one from the Open Quantum Materials Database"}, "ground_state": {"method": "r²SCAN+rVV10", "program": "dft", "energy_above_hull_meV_per_atom": 27}, "notes_on_the_results": {"notes": ["By their coarse meshes of k-points, the list's energies can be several meV off.", "The lowest orders that were compared lie within 1 meV per magnetic atom of each other, so in this method the crystal would order only below about 10 K, if at all, unless other pairs of spins couple more strongly.", "Spins are opposed in all of the Np–Np pairs at 4.48 Å. The spins form alternating (101) layers, 3.7 Å apart.", "This is the lowest state found from four collinear starts. The list's distances and energies, per Np, are from rougher runs with fewer k-points, on the structure relaxed from parallel spins. With the full k-points, and relaxed only where that promised a gain, this state lies 0.9 meV per Np below parallel spins. Relaxing this order promised next to no gain, so its structure is the one to which the parallel start relaxed."]}}